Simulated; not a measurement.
{"material": "amorphous SiO₂/largely crystalline HfO₂ with an oxide layer of 75% Ca and 25% Zr", "family": "dipole layers between amorphous silica and largely crystalline hafnia", "design": {"dopant": "Ca", "codopant": "Zr", "share": 25}, "added_cations_1e14_per_cm2": {"Ca": 5.44, "Zr": 1.81}, "method": "Learned potentials made this structure. NEP89 quenched the two films, and PET-MAD relaxed them, and then, with every mass set to 25 u, melted the middle of the stack at 5000 K, held it at 3200 K for 4.5 ps, cooled it to 1400 K in 9 ps and then to 100 K, and relaxed it. r²SCAN at 500 eV (PAW, Γ point, dipole correction) then relaxed it for up to 12 steps, towards 0.12 eV/Å. Atoms tagged 0 stayed where the potentials put them, and those tagged 2 moved as one body. The undoped stacks' and crystalline oxides' values were calculated beforehand in the DFT code, with the same PAW files. A threshold shift is the vacuum step of a blank, which is the same stack with a layer of HfO₂, less this stack's.", "check_against_measurements": "This method missed its check: for six elements, differences between mean shifts were 0.32 V off, where 0.25 was allowed and predicting no change gives 0.44. That supports a large change's direction, and not its size. The other quantities are unchecked. No measured shift was compared for Ca. No measured shift was compared for Zr.", "limits": "There is no silicon channel, gate metal or fixed charge, and the layer was put at the interface by hand. The potentials have no explicit long-range electrostatics. PET-MAD's energies favour large dipoles more than r²SCAN's do, so it probably exaggerates differences between layers. The slab's free faces can set its gap. The melt's height is fixed by an assumed volume for each oxide, which the added thickness mostly repeats.", "note": "This is one small glass. Its step scatters from glass to glass by 0.6 to 1.2 V, depending on the layer, so only the mean of many is a prediction. A state's shares are as the DFT code divides it among the atoms, and another division would give other shares.", "zero_of_the_shifts": "The blank only adds HfO₂ to HfO₂, which should shift nothing, yet its vacuum step lies 0.26 ± 0.05 V from that of the stack with no layer, for an unknown cause. So the zero of these shifts is unsure by about that much, and those from the blank were mostly more negative than the measured ones.", "threshold_shift_of_all_cells_V": {"mean": -0.646, "standard_error": 0.07, "cells": 127, "mean_from_the_stack_with_no_layer": -0.382}, "r2SCAN": {"vacuum_step_hafnia_less_silica_eV": -1.588, "slab_gap_eV": 4.255, "highest_filled_state_shares": {"Si": 0.01, "O": 0.92, "Hf": 0.04, "Ca": 0.01, "Zr": 0.02}, "lowest_empty_state_shares": {"Si": 0.0, "O": 0.39, "Hf": 0.6, "Ca": 0.0, "Zr": 0.0}, "threshold_shift_V": -0.278, "largest_force_left_eV_per_angstrom": 0.096, "dopants": {"Ca": {"effective_coordination_number": 4.8, "oxygen_bond_angstrom": 2.328, "share_of_its_oxygens_on_Si": 0.36, "share_of_its_oxygens_on_Hf": 0.56}, "Zr": {"effective_coordination_number": 4.86, "oxygen_bond_angstrom": 2.076, "share_of_its_oxygens_on_Si": 0.11, "share_of_its_oxygens_on_Hf": 0.67}}, "Si_O_Si_bridges": 46, "oxygens_on_one_Si": 5, "O_O_bonds": 0}, "structure_from_the_learned_potentials": {"cell_angstrom": [10.5, 10.5, 29.0], "elements": "Si O O O O Si O Si O O O O O O O O Si O O O O Si Si O Si Si Si Si O O O O O O O O O Si O O O Si Si O O O Si O Si Si Si Si O O Si O O O O O O O Si Si O O Si Si O Si O O O O O O O Hf O O O O O O Hf Hf Hf Hf Hf Hf Hf O O Hf Hf Hf Hf Hf Hf Hf Hf Hf Hf O O O O O Hf O O O Hf O O Hf O O O O O O O O O O O O O Hf O O Hf O O O O O Hf O O O O O Ca Ca O O O Zr O O O Ca Ca Ca Ca O O Zr O O", "tags": "000001100110010111111111100010001000000110111110011101001001010011111110221112121112121112222121111112212212211121221112221222122211222211122112111111111111111111", "positions_angstrom": [[9.438, 1.567, 7.473], [3.667, 6.087, 7.633], [10.252, 8.343, 5.853], [7.912, 2.169, 7.626], [0.241, 3.894, 8.754], [1.26, 8.0, 11.757], [5.084, 3.903, 13.073], [0.986, 3.529, 7.381], [6.335, 0.138, 7.388], [6.443, 5.957, 12.046], [4.591, 10.48, 11.127], [3.45, 8.221, 9.156], [4.907, 9.695, 5.496], [0.8, 1.547, 11.334], [9.073, 8.654, 8.352], [9.697, 2.529, 13.087], [1.392, 5.193, 12.241], [6.519, 1.643, 11.892], [1.929, 6.688, 12.486], [4.272, 9.557, 13.699], [2.414, 9.121, 11.889], [5.214, 6.51, 11.121], [6.366, 4.89, 13.262], [0.029, 4.915, 13.146], [10.136, 4.928, 9.815], [6.342, 1.71, 7.743], [2.511, 9.424, 8.566], [1.383, 8.343, 6.056], [10.488, 8.351, 12.722], [2.467, 2.821, 7.504], [5.47, 8.047, 7.436], [5.261, 2.635, 6.927], [8.921, 2.743, 16.215], [9.355, 0.16, 6.693], [1.267, 4.969, 6.707], [10.402, 2.577, 6.617], [9.43, 6.233, 9.093], [3.481, 10.419, 5.908], [10.253, 1.352, 8.867], [1.716, 10.342, 9.603], [5.545, 6.652, 9.556], [2.72, 5.62, 6.386], [3.956, 3.908, 11.872], [9.133, 4.24, 10.955], [5.847, 1.689, 9.307], [4.74, 7.884, 11.773], [0.347, 1.324, 12.886], [7.583, 8.795, 6.108], [6.082, 9.27, 6.572], [5.356, 1.432, 10.844], [4.031, 9.314, 12.118], [9.559, 7.774, 9.648], [2.229, 6.995, 5.622], [9.706, 10.118, 10.736], [9.071, 9.065, 6.764], [2.196, 9.582, 5.338], [9.792, 0.108, 13.172], [1.453, 8.596, 7.662], [3.56, 4.339, 5.72], [8.648, 7.97, 10.965], [3.37, 10.364, 7.548], [0.637, 7.866, 10.247], [4.518, 7.212, 8.445], [3.714, 2.834, 6.406], [7.793, 9.279, 12.956], [1.538, 1.129, 13.896], [9.148, 9.2, 12.055], [9.285, 3.991, 12.551], [2.462, 3.997, 12.541], [0.363, 0.568, 10.12], [4.136, 2.556, 11.054], [3.457, 1.497, 5.477], [0.302, 9.94, 21.636], [3.806, 2.166, 21.844], [8.925, 5.664, 16.094], [9.115, 8.358, 15.691], [8.703, 0.517, 18.777], [7.305, 0.694, 23.225], [5.486, 3.588, 20.013], [7.301, 9.939, 21.638], [7.856, 4.181, 13.353], [3.993, 8.896, 17.963], [3.31, 1.194, 18.752], [5.553, 7.1, 23.656], [7.142, 4.784, 19.507], [3.804, 0.692, 23.223], [0.282, 5.16, 19.517], [7.354, 9.741, 19.519], [2.07, 7.73, 18.018], [2.053, 8.531, 22.12], [9.054, 3.284, 22.14], [9.052, 4.658, 23.609], [2.055, 1.844, 23.66], [5.598, 7.453, 18.133], [5.554, 8.53, 22.12], [0.137, 9.991, 19.486], [2.025, 2.57, 18.173], [9.238, 2.4, 18.232], [4.077, 9.332, 15.71], [3.776, 5.015, 19.561], [4.055, 10.119, 19.556], [7.303, 5.95, 23.235], [3.803, 5.951, 23.234], [5.846, 0.518, 19.201], [9.053, 7.099, 23.656], [5.552, 9.905, 23.587], [2.047, 6.272, 19.655], [2.051, 4.658, 23.609], [5.554, 3.282, 22.141], [2.901, 4.808, 15.196], [5.577, 8.635, 19.991], [3.778, 6.381, 17.743], [0.303, 5.95, 23.233], [0.961, 5.216, 10.701], [3.801, 4.69, 21.655], [0.304, 0.694, 23.223], [0.229, 8.788, 17.915], [0.638, 6.332, 17.527], [1.728, 2.554, 16.285], [0.302, 4.692, 21.654], [5.553, 4.658, 23.609], [7.304, 4.692, 21.654], [2.045, 9.07, 19.792], [0.304, 2.168, 21.845], [9.056, 9.903, 23.588], [2.052, 7.1, 23.654], [7.459, 8.295, 18.076], [3.804, 7.414, 21.839], [0.302, 7.413, 21.837], [9.054, 8.529, 22.121], [5.537, 6.109, 19.732], [9.047, 3.501, 20.012], [2.055, 3.282, 22.14], [9.054, 1.842, 23.662], [7.303, 7.413, 21.837], [7.305, 2.168, 21.846], [0.254, 3.815, 18.053], [5.602, 3.42, 15.889], [9.257, 7.284, 17.325], [5.556, 1.843, 23.663], [2.054, 9.905, 23.589], [8.945, 5.983, 19.14], [6.511, 5.627, 17.49], [3.799, 9.939, 21.635], [7.28, 7.78, 14.552], [0.592, 4.51, 15.842], [4.106, 5.314, 11.106], [3.725, 3.866, 17.862], [2.067, 3.687, 19.996], [7.519, 4.236, 16.179], [6.249, 5.62, 14.693], [2.254, 8.539, 16.049], [9.116, 8.796, 20.101], [7.693, 1.002, 13.508], [0.422, 9.414, 14.908], [3.281, 2.256, 14.791], [5.292, 2.138, 17.809], [0.527, 1.312, 18.787], [5.498, 7.948, 16.042], [4.449, 5.101, 16.18], [4.422, 0.689, 16.072], [7.372, 3.314, 18.086]]}, "structure_after_r2SCAN": {"cell_angstrom": [10.5, 10.5, 29.0], "elements": "Si O O O O Si O Si O O O O O O O O Si O O O O Si Si O Si Si Si Si O O O O O O O O O Si O O O Si Si O O O Si O Si Si Si Si O O Si O O O O O O O Si Si O O Si Si O Si O O O O O O O Hf O O O O O O Hf Hf Hf Hf Hf Hf Hf O O Hf Hf Hf Hf Hf Hf Hf Hf Hf Hf O O O O O Hf O O O Hf O O Hf O O O O O O O O O O O O O Hf O O Hf O O O O O Hf O O O O O Ca Ca O O O Zr O O O Ca Ca Ca Ca O O Zr O O", "tags": "000001100110010111111111100010001000000110111110011101001001010011111110221112121112121112222121111112212212211121221112221222122211222211122112111111111111111111", "positions_angstrom": [[9.438, 1.567, 7.473], [3.667, 6.087, 7.633], [10.252, 8.343, 5.853], [7.912, 2.169, 7.626], [0.241, 3.894, 8.754], [1.249, 8.069, 11.761], [5.108, 4.085, 13.065], [0.986, 3.529, 7.381], [6.335, 0.138, 7.388], [6.474, 6.043, 11.928], [4.519, 10.596, 11.014], [3.45, 8.221, 9.156], [4.907, 9.695, 5.496], [0.81, 1.634, 11.304], [9.073, 8.654, 8.352], [9.607, 2.633, 13.031], [1.4, 5.262, 12.236], [6.453, 1.725, 11.902], [1.909, 6.759, 12.485], [4.298, 9.799, 13.591], [2.407, 9.188, 11.884], [5.218, 6.631, 11.092], [6.369, 5.111, 13.232], [0.034, 5.006, 13.148], [10.147, 4.941, 9.811], [6.342, 1.71, 7.743], [2.511, 9.424, 8.566], [1.383, 8.343, 6.056], [10.485, 8.444, 12.728], [2.467, 2.821, 7.504], [5.47, 8.047, 7.436], [5.261, 2.635, 6.927], [9.07, 3.471, 16.165], [9.355, 0.16, 6.693], [1.267, 4.969, 6.707], [10.402, 2.577, 6.617], [9.43, 6.233, 9.093], [3.481, 10.419, 5.908], [10.253, 1.352, 8.867], [1.739, 10.365, 9.602], [5.566, 6.678, 9.533], [2.72, 5.62, 6.386], [3.985, 4.051, 11.856], [9.118, 4.327, 10.965], [5.854, 1.748, 9.297], [4.766, 8.019, 11.732], [0.303, 1.479, 12.844], [7.583, 8.795, 6.108], [6.082, 9.27, 6.572], [5.325, 1.532, 10.815], [4.024, 9.442, 12.046], [9.566, 7.776, 9.644], [2.229, 6.995, 5.622], [9.742, 10.155, 10.712], [9.071, 9.065, 6.764], [2.196, 9.582, 5.338], [9.796, 0.228, 13.102], [1.453, 8.596, 7.662], [3.56, 4.339, 5.72], [8.668, 8.01, 10.961], [3.37, 10.364, 7.548], [0.641, 7.885, 10.251], [4.518, 7.212, 8.445], [3.714, 2.834, 6.406], [7.786, 9.396, 12.869], [1.461, 1.377, 13.916], [9.162, 9.272, 12.019], [9.252, 4.125, 12.563], [2.494, 4.088, 12.564], [0.395, 0.608, 10.116], [4.153, 2.71, 11.025], [3.457, 1.497, 5.477], [0.358, 10.633, 21.534], [3.862, 2.859, 21.743], [8.84, 6.382, 15.976], [9.095, 9.034, 15.676], [8.766, 1.141, 18.637], [7.361, 1.387, 23.123], [5.524, 4.228, 19.913], [7.356, 10.633, 21.536], [7.862, 4.417, 13.402], [4.048, 9.483, 17.86], [3.357, 1.764, 18.557], [5.608, 7.794, 23.554], [7.183, 5.404, 19.4], [3.86, 1.385, 23.122], [0.322, 5.804, 19.419], [7.402, 10.392, 19.408], [2.119, 8.325, 17.95], [2.109, 9.224, 22.019], [9.109, 3.977, 22.039], [9.107, 5.351, 23.508], [2.11, 2.537, 23.558], [5.636, 8.042, 18.072], [5.609, 9.224, 22.019], [0.195, 10.635, 19.376], [2.085, 3.192, 18.084], [9.312, 3.04, 18.159], [4.145, 9.772, 15.594], [3.83, 5.627, 19.455], [4.1, 10.734, 19.446], [7.358, 6.643, 23.133], [3.858, 6.644, 23.133], [5.885, 1.151, 19.117], [9.108, 7.793, 23.554], [5.607, 10.598, 23.486], [2.088, 6.908, 19.569], [2.107, 5.351, 23.508], [5.61, 3.976, 22.04], [2.939, 5.368, 15.098], [5.629, 9.282, 19.895], [3.815, 6.959, 17.68], [0.358, 6.643, 23.132], [0.981, 5.216, 10.696], [3.857, 5.384, 21.554], [0.36, 1.387, 23.122], [0.31, 9.442, 17.795], [0.644, 6.963, 17.452], [1.746, 3.123, 16.204], [0.358, 5.385, 21.552], [5.608, 5.352, 23.507], [7.359, 5.386, 21.553], [2.1, 9.707, 19.701], [0.359, 2.862, 21.743], [9.112, 10.596, 23.487], [2.108, 7.793, 23.552], [7.474, 8.927, 17.984], [3.859, 8.107, 21.737], [0.358, 8.107, 21.735], [9.109, 9.222, 22.019], [5.584, 6.745, 19.671], [9.118, 4.165, 19.913], [2.111, 3.976, 22.039], [9.11, 2.536, 23.561], [7.358, 8.107, 21.736], [7.361, 2.861, 21.744], [0.338, 4.455, 17.971], [5.666, 3.988, 15.847], [9.29, 7.95, 17.282], [5.612, 2.536, 23.561], [2.11, 10.598, 23.487], [8.97, 6.626, 19.051], [6.533, 6.194, 17.44], [3.854, 10.632, 21.534], [7.401, 8.047, 14.59], [0.593, 5.076, 15.761], [4.062, 5.475, 11.119], [3.773, 4.456, 17.759], [2.133, 4.325, 19.903], [7.553, 4.815, 16.117], [6.235, 6.025, 14.551], [2.335, 8.992, 15.959], [9.17, 9.451, 19.988], [7.675, 1.062, 13.462], [0.509, 9.78, 14.851], [3.219, 2.674, 14.701], [5.335, 2.711, 17.681], [0.581, 1.975, 18.765], [5.52, 8.351, 15.957], [4.481, 5.69, 16.075], [4.533, 1.145, 15.859], [7.427, 3.89, 18.016]]}, "run_times": ["melt and quench of 2 cells with the learned potential PET-MAD, 64 runs (162 atoms): 1,955 to 5,903 s each on 4 vCPUs (AMD EPYC, Intel Xeon).", "r²SCAN relaxation, 127 runs (162 atoms): 81 to 926 s each on 16 vCPUs (AMD EPYC, Intel Xeon).", "HSE06 single point, 4 runs (162 atoms): 489 to 983 s each on 16 vCPUs (AMD EPYC, Intel Xeon)."]}